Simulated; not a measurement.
{"title": "On MnCl₂(10-14), one Mn atom takes 1 CO", "sort": "ligand addition", "process": "A model of a step in thermal atomic layer etching. Materials and reagents are varied systematically, so this pair needn't be a known or workable etch.", "surface": "MnCl₂(10-14). The reacting atom is one of the top Mn atoms, chosen for its low coordination. It starts with 5 Cl as neighbours, of which no Cl is terminal.", "notation": "Each energy is that of its equation's right side less the left, so it's negative where energy is released. What isn't in square brackets is a gas.", "series": [{"series": "On chlorides, heavier halides and chlorinated surfaces, a metal atom takes 1 CO", "what_changes": "the surface", "here": "MnCl₂(10-14)"}, {"series": "On the (10-14) face of a dichloride of the CdCl₂ type, a metal atom takes 1 CO", "what_changes": "the compound", "here": "MnCl₂"}, {"series": "On MnCl₂(10-14), one Mn atom takes 1 of a neutral base", "what_changes": "the ligand", "here": "CO"}, {"series": "On MnCl₂(10-14), one Mn atom takes one CO after another", "what_changes": "their number", "here": 1}], "method": {"slab": "The slab was cut from the crystal, at r²SCAN+rVV10's lattice, as a stoichiometric and nonpolar one whose ending the learned potential PET-MAD chose. Both its sides were relaxed in r²SCAN+rVV10 before its lowest atoms were held. Its ions start in high spin, all parallel. The searches for lower electronic states keep that order, and no Hubbard U is used. For this record DFT relaxed all but the 18 held atoms of the slab's 72 (Mn₂₄Cl₄₈), in a periodic cell of 13.15 by 13.15 Å at 66° (1.58 nm²) that is 27.5 Å high.", "dft": "Plane-wave PAW DFT in our DFT code, with a cutoff of 570 eV (around which the plane waves fade out), the Γ point alone, Gaussian smearing of 0.02 eV and a dipole correction. Each gas is one molecule in a box, at the same cutoff. Structures were converged on r²SCAN+rVV10's own forces, to 0.03 eV/Å unless a doubt says otherwise, by our optimiser, in which a learned potential only chooses the next point. Each energy is then a single point with a search for lower electronic states, magnetic ones included. The values in HSE06-D3(BJ), rev-vdW-DF2, RPBE and ωB97M-V are such single points on r²SCAN+rVV10's structures, and not those methods' own minima or saddles. RPBE has no dispersion term, so can put a state that dispersion binds, as it does a large adsorbed molecule, far too high.", "search": "Each changed surface was searched with the potential PET-MAD-S 1.6, learned from r²SCAN without spin, with D3(BJ) added, in 144 to 480 relaxations from random starts, short hot dynamics, ligands placed anew and hops of anions. That potential was shown Mg in place of Mn. The lowest forms were then annealed and ranked again by a second learned potential, for further starts. Only forms in which every ligand is whole and bonded to the reacting atom, and no other metal atom has moved by over 1.6 Å, were counted. Those counts include a deeper search, from new starts and with more moves of anions, for the surface without its Mn atom and 2 Cl. The vacancy was also searched without the limit on moves, which gained 0.1 eV at most. Molecules' shapes and spins were searched with the learned potential OrbMol-v2. DFT relaxed the lowest one or few of each, and its own lowest is given. A lower form may exist.", "crystal": "The bulk crystal is MnCl₂ in the space group R-3m, relaxed in r²SCAN+rVV10, with a 7×7×7 mesh of k-points. It starts as a ferromagnet, and its largest moment in μB ends at 4.6 in HSE06-D3(BJ), 4.6 in RPBE, 4.5 in rev-vdW-DF2, 4.6 in r²SCAN+rVV10 and 4.6 in ωB97M-V."}, "known_errors": ["This sort of step hasn't been checked against measurements on surfaces.", "A search with twice the effort and another seed led DFT to a form of one of the changed surfaces over 0.1 eV lower in 11 of 46 repeated cases (by up to 1.33 eV). Those repeats were made without any deeper search. On halides, slabs with 1.5 to 2.1 times the atoms changed 12 cases' energies by 0.076 eV on average (2.1% of their mean size), and by at most 0.22. VASP, on the same structures and where it found the same total moments, changed 26 cases' energies by 0.035 eV on average (1.3% of their mean size), and by at most 0.18. A finer k-mesh changed 24 cases' energies by 0.007 eV on average (0.2% of their mean size), and by at most 0.08.", "With two or more ligands on the atom, one search alone can miss a far lower form. ", "Molecules and crystals passed our check of the changes between like cases, against measured or tabulated enthalpies, which include the vibrations that these energies lack. r²SCAN+rVV10's mean errors, with their shares of the enthalpies' mean size, were 0.17 eV (5%) for 19 sublimations of halides, 0.10 eV (9%) for 13 gaseous dimers and adducts, 0.31 eV (33%) for 9 gas reactions that each exchange two to four F for Cl (half of it from InF₃ alone) and 0.33 eV (35%) for 4 reactions that form gaseous acetylacetonates. In the first two groups its values mostly lie above the enthalpies. On r²SCAN+rVV10's structures the four shares were 4, 8, 50 and 52% in HSE06-D3(BJ); 11, 10, 39 and 46% in rev-vdW-DF2; 43, 42, 41 and 53% in RPBE; 4, 5, 35 and 24% in ωB97M-V.", "Energies are electronic ones, extrapolated to no smearing, with no zero-point, thermal or entropy terms and no spin–orbit coupling. They hold for this slab and coverage, and the slab's size wasn't varied for this case.", "These are differences between minima. No barrier was calculated, nor any decomposition of the ligands, and each gas is the one written molecule, though some would condense or form larger ones."], "values": [{"quantity": "energy to take up the last ligand", "definition": "[the starting surface] + CO → [the surface with 1 CO on its Mn atom]", "eV": {"r²SCAN+rVV10": -0.42, "HSE06-D3(BJ)": -0.37, "rev-vdW-DF2": -0.37, "RPBE": -0.09, "ωB97M-V": -0.36}, "agreement": "The 4 methods with dispersion agree on the sign, and span 0.06 eV, or 14% of r²SCAN+rVV10's value. RPBE, without dispersion, has the same sign as r²SCAN+rVV10."}, {"quantity": "energy for the atom to leave with its ligands", "definition": "[the surface with 1 CO on its Mn atom] → [the surface without its Mn atom and 2 Cl] + MnCl₂(CO)", "eV": {"r²SCAN+rVV10": 2.84, "HSE06-D3(BJ)": 3.04, "rev-vdW-DF2": 2.31, "RPBE": 0.94, "ωB97M-V": 3.12}, "agreement": "The 4 methods with dispersion agree on the sign, and span 0.81 eV, or 29% of r²SCAN+rVV10's value. RPBE, without dispersion, has the same sign as r²SCAN+rVV10."}, {"quantity": "energy for the atom to leave as its plain halide", "definition": "[the starting surface] → [the surface without its Mn atom and 2 Cl] + MnCl₂", "eV": {"r²SCAN+rVV10": 2.81, "HSE06-D3(BJ)": 3.01, "rev-vdW-DF2": 2.31, "RPBE": 1.07, "ωB97M-V": 3.09}, "agreement": "The 4 methods with dispersion agree on the sign, and span 0.78 eV, or 28% of r²SCAN+rVV10's value. RPBE, without dispersion, has the same sign as r²SCAN+rVV10."}, {"quantity": "energy of the whole removal from this site", "definition": "[the starting surface] + CO → [the surface without its Mn atom and 2 Cl] + MnCl₂(CO)", "eV": {"r²SCAN+rVV10": 2.42, "HSE06-D3(BJ)": 2.67, "rev-vdW-DF2": 1.94, "RPBE": 0.85, "ωB97M-V": 2.76}, "agreement": "The 4 methods with dispersion agree on the sign, and span 0.82 eV, or 34% of r²SCAN+rVV10's value. RPBE, without dispersion, has the same sign as r²SCAN+rVV10."}, {"quantity": "energy of the whole removal from the bulk crystal", "definition": "[one Mn atom's share of the bulk crystal] + CO → MnCl₂(CO)", "eV": {"r²SCAN+rVV10": 1.9, "HSE06-D3(BJ)": 2.07, "rev-vdW-DF2": 1.53, "RPBE": 0.65, "ωB97M-V": 2.15}, "agreement": "The 4 methods with dispersion agree on the sign, and span 0.62 eV, or 33% of r²SCAN+rVV10's value. RPBE, without dispersion, has the same sign as r²SCAN+rVV10."}], "states": {"about": "All of these are r²SCAN+rVV10's, unless a key names another method. An atom's number is its place in the cell, and a bonded neighbour is any atom within about 1.3 times the sum of the covalent radii. Atoms' moments are Hirshfeld's. A slab's gap and edges are those of the whole thin slab at its k-points, surface states and underside included, so they aren't the material's own. Where a molecule has no bound empty level, its LUMO is a state of its box. The dipole is the whole cell's, and is positive where its positive end is on top. Numbers differ from state to state. Positions are those of the reacting atom, its ligands and their bonded neighbours, or of the atoms around a vacancy, with the vacuum along +z.", "each": [{"state": "the starting surface", "formula": "Mn₂₄Cl₄₈", "bonded_neighbours_Å": {"Mn10": "Cl62 2.41, Cl61 2.41, Cl28 2.46, Cl59 2.59, Cl60 2.59"}, "bonds_that_tie_it_to_the_surface_Å": {"Mn10": [2.41, 2.41, 2.46, 2.59, 2.59]}, "bader_charges_e": {"Mn10": 1.41}, "moments_muB": {"cell": 120.0, "Mn10": 4.63, "sizes on the other Mn": "4.61 to 4.63"}, "gap_eV": {"r²SCAN+rVV10": 2.5, "HSE06-D3(BJ)": 4.2}, "band_edges_from_the_vacuum_eV": {"r²SCAN+rVV10": {"highest_filled": -6.2, "lowest_empty": -3.71}, "HSE06-D3(BJ)": {"highest_filled": -7.09, "lowest_empty": -2.89}}, "dipole_e_Å": 0.0, "positions_Å": "Mn10 12.88 0.41 13.81; Cl28 13.06 0.14 11.37; Cl59 15.41 -0.12 13.95; Cl60 12.34 -2.12 13.95; Cl61 13.61 2.65 14.31; Cl62 10.54 0.65 14.31"}, {"state": "the surface with 1 CO on its Mn atom", "formula": "Mn₂₄COCl₄₈", "bonded_neighbours_Å": {"Mn10": "C73 2.32, Cl61 2.44, Cl62 2.44, Cl28 2.51, Cl59 2.65, Cl60 2.65"}, "bonds_that_tie_it_to_the_surface_Å": {"Mn10": [2.44, 2.44, 2.51, 2.65, 2.65]}, "ligands'_bonds_to_metal_atoms_Å": ["CO: C73–Mn10 2.32"], "rise_from_its_starting_place_Å": 0.17, "bader_charges_e": {"Mn10": 1.43, "C73": 1.16, "sum over the ligands": 0.01}, "moments_muB": {"cell": 120.0, "Mn10": 4.58, "sizes on the other Mn": "4.61 to 4.63"}, "gap_eV": {"r²SCAN+rVV10": 2.5, "HSE06-D3(BJ)": 4.17}, "band_edges_from_the_vacuum_eV": {"r²SCAN+rVV10": {"highest_filled": -5.97, "lowest_empty": -3.47}, "HSE06-D3(BJ)": {"highest_filled": -6.86, "lowest_empty": -2.69}}, "dipole_e_Å": 0.2, "positions_Å": "Mn10 12.90 0.38 13.98; Cl28 13.06 0.13 11.49; Cl59 15.51 -0.10 13.97; Cl60 12.29 -2.20 13.97; Cl61 13.63 2.69 14.27; Cl62 10.49 0.64 14.27; C73 13.14 0.01 16.26; O74 13.22 -0.11 17.38"}, {"state": "CO", "formula": "CO", "bader_charges_e": {"C1": 1.21}}, {"state": "the surface without its Mn atom and 2 Cl", "formula": "Mn₂₃Cl₄₆", "bonded_neighbours_Å": {"Cl27": "Mn22 2.41, Mn23 2.41", "Cl58": "Mn21 2.30, Mn22 2.53", "Cl59": "Mn14 2.30, Mn23 2.53", "Mn22": "Cl27 2.41, Cl58 2.53, Cl52 2.53, Cl57 2.61, Cl48 2.61, Cl46 2.66", "Mn23": "Cl27 2.41, Cl59 2.53, Cl52 2.53, Cl44 2.61, Cl55 2.61, Cl50 2.66", "Mn21": "Cl58 2.30, Cl63 2.35, Cl57 2.43, Cl56 2.44", "Mn14": "Cl59 2.30, Cl60 2.35, Cl44 2.43, Cl45 2.44"}, "moments_muB": {"cell": 115.0, "sizes on the other Mn": "4.60 to 4.63"}, "gap_eV": {"r²SCAN+rVV10": 2.47, "HSE06-D3(BJ)": 4.17}, "dipole_e_Å": 0.17, "positions_Å": "Mn14 9.83 -2.12 13.86; Mn21 16.43 2.19 13.86; Mn22 15.44 -0.28 11.58; Mn23 12.49 -2.21 11.58; Cl27 13.07 0.13 11.41; Cl58 15.49 0.10 14.08; Cl59 12.12 -2.10 14.08"}, {"state": "MnCl₂(CO)", "formula": "MnCOCl₂", "bonded_neighbours_Å": {"Mn1": "Cl2 2.19, Cl3 2.19, C4 2.30"}, "bader_charges_e": {"Mn1": 1.33, "Cl2": -0.67, "Cl3": -0.67, "C4": 1.15}, "moments_muB": {"molecule": 5.0, "Mn1": 4.6, "Cl2": 0.15, "Cl3": 0.15}, "homo_lumo_gap_eV": {"r²SCAN+rVV10": 2.51, "HSE06-D3(BJ)": 4.04}, "positions_Å": "Mn1 8.01 7.89 7.67; Cl2 6.65 8.62 6.11; Cl3 9.37 6.48 8.65; C4 8.02 9.65 9.15; O5 8.03 10.50 9.88"}, {"state": "MnCl₂", "formula": "MnCl₂", "bonded_neighbours_Å": {"Mn1": "Cl2 2.16, Cl3 2.16"}, "bader_charges_e": {"Mn1": 1.31, "Cl3": -0.66}, "moments_muB": {"molecule": 5.0, "Mn1": 4.75, "Cl2": 0.13, "Cl3": 0.13}}]}, "run_times": ["r²SCAN+rVV10 relaxation in our DFT code, with the learned potential PET-MAD choosing the steps, 4 runs (69 to 74 atoms): 179 to 773 s each on 16 vCPUs (AMD EPYC, Intel Xeon).", "r²SCAN+rVV10 single point in our DFT code, with a search for lower electronic states, 4 runs (69 to 74 atoms): 123 to 334 s each on 16 vCPUs (AMD EPYC, Intel Xeon 6975P-C).", "search for low forms with the learned potential PET-MAD and D3(BJ), 5 runs (69 to 74 atoms): 584 to 1,474 s each on 16 vCPUs (AMD EPYC, Intel Xeon).", "search for low forms with the learned potential PET-MAD and D3(BJ) (72 atoms): 858 s on 32 vCPUs (AMD EPYC).", "rev-vdW-DF2 single point in our DFT code, with a search for lower electronic states, 4 runs (69 to 74 atoms): 45 to 164 s each on 16 vCPUs (AMD EPYC, Intel Xeon).", "RPBE single point in our DFT code, with a search for lower electronic states, 4 runs (69 to 74 atoms): 33 to 203 s each on 16 vCPUs (AMD EPYC, Intel Xeon).", "HSE06-D3(BJ) single point in our DFT code, with a search for lower electronic states, 3 runs (69 to 72 atoms): 20 to 24 s each on one H200.", "ωB97M-V single point in our DFT code, with a search for lower electronic states, 2 runs (69 to 72 atoms): 53 to 66 s each on one H200.", "anneals by molecular dynamics, and relaxations with a learned potential, and not DFT, 3 runs (69 to 74 atoms): 101 to 133 s each on one shared H100.", "HSE06-D3(BJ) single point in our DFT code, with a search for lower electronic states (74 atoms): 408 s on 16 vCPUs (AMD EPYC 9R45).", "ωB97M-V single point in our DFT code, with a search for lower electronic states (74 atoms): 2,891 s on 16 vCPUs (Intel Xeon 6975P-C).", "search for a molecule's low forms with the learned potential OrbMol-v2, 3 runs (3 to 5 atoms): 7 to 38 s each on 8 vCPUs (AMD EPYC, Intel Xeon).", "r²SCAN+rVV10 relaxation of a molecule in our DFT code, with the learned potential OrbMol-v2 choosing the steps, 3 runs (2 to 5 atoms): 11 to 106 s each on 16 vCPUs (AMD EPYC, Intel Xeon).", "r²SCAN+rVV10 single point of a molecule in our DFT code, with a search for lower electronic states, 2 runs (2 to 3 atoms): 36 to 61 s each on 8 vCPUs (AMD EPYC).", "rev-vdW-DF2 single point of a molecule in our DFT code, with a search for lower electronic states, 2 runs (2 to 3 atoms): 18 to 35 s each on 8 vCPUs (AMD EPYC).", "RPBE single point of a molecule in our DFT code, with a search for lower electronic states, 2 runs (2 to 3 atoms): 11 to 20 s each on 8 vCPUs (AMD EPYC).", "HSE06-D3(BJ) single point of a molecule in our DFT code, with a search for lower electronic states (2 atoms): 18 s on 8 vCPUs (AMD EPYC).", "ωB97M-V single point of a molecule in our DFT code, with a search for lower electronic states (2 atoms): 92 s on 8 vCPUs (AMD EPYC).", "ωB97M-V single point in our DFT code, with a search for lower electronic states (69 atoms): 72 s on one H100.", "r²SCAN+rVV10 single point of a molecule in our DFT code, with a search for lower electronic states (5 atoms): 97 s on 16 vCPUs (Intel Xeon).", "rev-vdW-DF2 single point of a molecule in our DFT code, with a search for lower electronic states (5 atoms): 34 s on 16 vCPUs (AMD EPYC).", "RPBE single point of a molecule in our DFT code, with a search for lower electronic states (5 atoms): 60 s on 16 vCPUs (Intel Xeon).", "HSE06-D3(BJ) single point of a molecule in our DFT code, with a search for lower electronic states (5 atoms): 68 s on 16 vCPUs (Intel Xeon).", "ωB97M-V single point of a molecule in our DFT code, with a search for lower electronic states (5 atoms): 246 s on 16 vCPUs (Intel Xeon).", "HSE06-D3(BJ) single point of a molecule in our DFT code, with a search for lower electronic states (3 atoms): 15 s on one H200.", "ωB97M-V single point of a molecule in our DFT code, with a search for lower electronic states (3 atoms): 23 s on one H200.", "r²SCAN+rVV10 single point of the bulk crystal in our DFT code, with a search for lower electronic states (3 atoms): 7 s on 16 vCPUs (AMD EPYC).", "rev-vdW-DF2 single point of the bulk crystal in our DFT code, with a search for lower electronic states (3 atoms): 6 s on 16 vCPUs (AMD EPYC).", "RPBE single point of the bulk crystal in our DFT code, with a search for lower electronic states (3 atoms): 6 s on 16 vCPUs (AMD EPYC).", "HSE06-D3(BJ) single point of the bulk crystal in our DFT code, with a search for lower electronic states (3 atoms): 14 s on one H100.", "ωB97M-V single point of the bulk crystal in our DFT code, with a search for lower electronic states (3 atoms): 23 s on one H200."]}